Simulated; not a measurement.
{"formula": "Rb2P2S6", "space_group": "Immm", "property": "lattice thermal conductivity", "of": {"temperature_K": 300}, "method": {"name": "the phonons' Boltzmann equation with three-phonon, four-phonon and isotope scattering, and wave-like tunnelling between branches, on forces from r²SCAN+rVV10", "program": "The DFT code, phono3py 4.13 and FourPhonon 1.3, with our own scripts for the force constants", "known_error": "In our test of r²SCAN near 300 K on 7 crystals with such strongly damped phonons, it was typically a factor of 1.4 from the measured value, and mostly too low."}, "notes": ["The crystal is taken as perfectly ordered, and any mixing of its elements on one kind of site, as in a solid solution, would usually lower the conductivity, and greatly if their masses differ widely.", "The conductivity is a mean over directions, for the perfect lattice as it is at 0 K, whether or not that survives to this temperature.", "The force constants were fitted to the forces in 128 randomly displaced supercells, with Born charges found by perturbation theory with r²SCAN.", "The strongest bonds set the cubic forces' share, which says little of a loosely held atom.", "The carriers' medians are weighted by the heat that each mode carries, and that of the free path needn't be the product of the other two. These medians follow whichever modes still carry the heat, so more scattering can raise them.", "The carriers' speed along a direction is only its part that way, and the figures that name no direction are of the mean.", "Branches are counted from the lowest at each wavevector.", "The phonons' mesh has 882 wavevectors, and a listed mode's share of the heat is that of all its equivalent wavevectors together. The modes nearest Γ also stand for the longer waves that the mesh misses, so their shares, and those of the lowest frequencies, depend on the mesh. The four-phonon rates are sampled at random, so the lifetime and share of a mode that is scattered mostly that way can be far off.", "Tunnelling between branches is in the conductivity, and is left out of the shares of the heat and of the medians.", "The grains' walls are taken to scatter every phonon. The values by axis within one grain have the bulk crystal's tunnelling.", "An element's sites are numbered in the order in which the structure lists them.", "Wavevectors q are in the reciprocal axes of the conventional cell.", "The remaining notes are on the crystal's structure and ground state.", "The gap in r²SCAN+rVV10 is typically 20 to 30% too narrow, by our tests."], "caution": "Some of these results are doubtful; see the notes after them.", "structure": {"cell": {"a": 6.932, "b": 8.335, "c": 9.225}, "sites": [["Rb", "4g", 0, 0.2632, 0], ["P", "4i", 0, 0, 0.34], ["S", "4h", 0, 0.1876, 0.5], ["S", "8m", 0.2445, 0, 0.2304]], "relaxed_in": "r²SCAN+rVV10", "starting_structure": "a calculated one from the Materials Project"}, "values": {"conductivity_W_per_m_K": 0.86, "conductivity_by_axis_W_per_m_K": {"a": 1.3, "b": 0.51, "c": 0.78}, "isotopically_pure_conductivity_W_per_m_K": 0.87, "conductivity_in_100_nm_grains_W_per_m_K": 0.74, "conductivity_by_axis_within_one_100_nm_grain_W_per_m_K": {"a": 1.1, "b": 0.41, "c": 0.65}, "frequency_below_which_heat_is_carried_in_100_nm_grains_cm-1": {"50%": 42, "90%": 305}, "percent_of_heat_by_the_lowest_three_branches_in_100_nm_grains": 66, "lattice_thermal_diffusivity_mm2_per_s": 0.64, "isochoric_heat_capacity_MJ_per_m3_K": 1.35, "heat_carriers": {"median_free_path_nm": 8.5, "median_speed_km_per_s": 2.0, "median_lifetime_ps": 4.0, "percent_of_heat_capacity_that_carries_half_the_heat": 1.4}, "heat_carriers_along_the_best_direction": {"median_speed_km_per_s": 2.0, "median_lifetime_ps": 3.3, "percent_of_heat_capacity_that_carries_half_the_heat": 1.3}, "heat_carriers_along_the_worst_direction": {"median_speed_km_per_s": 1.3, "median_lifetime_ps": 7.3, "percent_of_heat_capacity_that_carries_half_the_heat": 0.3}, "frequency_below_which_heat_is_carried_cm-1": {"50%": 36, "90%": 232}, "percent_of_heat_by_frequency_cm-1": {"0 to 100": 88, "100 to 200": 1, "200 to 300": 2, "300 to 400": 2, "400 to 500": 0, "500 to 600": 6, "over 600": 1}, "percent_of_heat_by_branch": {"1": 16, "2": 28, "3": 27, "4": 7, "5": 3, "6": 2, "7 to 30": 16}, "modes_that_carry_the_most_heat": [{"branch": 3, "at": "q = (0, 0, 1/7)", "equivalent_wavevectors": 2, "frequency_cm-1": 17, "speed_km_per_s": 3.3, "lifetime_ps": 41, "percent_of_heat": 3.7}, {"branch": 2, "at": "q = (0, 1/7, 1/7)", "equivalent_wavevectors": 4, "frequency_cm-1": 12, "speed_km_per_s": 1.6, "lifetime_ps": 87, "percent_of_heat": 3.3}, {"branch": 3, "at": "q = (0, 1/7, 0)", "equivalent_wavevectors": 2, "frequency_cm-1": 15, "speed_km_per_s": 2.7, "lifetime_ps": 38, "percent_of_heat": 2.6}, {"branch": 3, "at": "q = (1/9, 0, 0)", "equivalent_wavevectors": 2, "frequency_cm-1": 22, "speed_km_per_s": 4.0, "lifetime_ps": 17, "percent_of_heat": 2.4}, {"branch": 3, "at": "q = (1/9, 1/7, 0)", "equivalent_wavevectors": 4, "frequency_cm-1": 24, "speed_km_per_s": 3.6, "lifetime_ps": 10, "percent_of_heat": 2.1}, {"branch": 3, "at": "q = (1/9, 0, 1/7)", "equivalent_wavevectors": 4, "frequency_cm-1": 25, "speed_km_per_s": 3.5, "lifetime_ps": 10, "percent_of_heat": 1.9}, {"branch": 2, "at": "q = (1/9, 0, 1/7)", "equivalent_wavevectors": 4, "frequency_cm-1": 18, "speed_km_per_s": 2.5, "lifetime_ps": 19, "percent_of_heat": 1.7}, {"branch": 2, "at": "q = (1/9, 1/7, 0)", "equivalent_wavevectors": 4, "frequency_cm-1": 16, "speed_km_per_s": 2.1, "lifetime_ps": 21, "percent_of_heat": 1.5}], "heat_capacity_weighted_anharmonic_linewidth_percent_of_frequency": 4.8, "that_linewidth_without_four_phonon_scattering_percent": 3.2, "cubic_forces_at_classical_thermal_displacements_percent_of_harmonic": 18, "four_phonon_percent_of_heat_carrying_phonons_scattering": 25, "tunnelling_percent_of_conductivity": 13}, "ground_state": {"method": "r²SCAN+rVV10", "program": "dft", "energy_above_hull_meV_per_atom": 0, "magnetic_order": "none"}, "notes_on_the_results": {"notes": ["The conductivity would be 54% higher without four-phonon scattering, and 1% lower in the relaxation-time approximation. The rise without four-phonon scattering is more than those collisions' share suggests, partly since it rests on modes with little other scattering, which are sampled coarsely.", "Our own correction for the longest sound waves, which phono3py's mesh samples poorly, gives 9% of the conductivity.", "Tunnelling isn't calculated again for the mean values without four-phonon scattering, with one isotope of each element and in grains, but is held at 0.11 W/(m K).", "By the fitted force constants, the lowest optical mode at Γ is 47 cm⁻¹, with 68% of its kinetic energy on Rb and 27% on S (22% on S2); and the lowest mode of the waves that double the cell, at q = (0, 1/2, 1/2), is 26 cm⁻¹, moving the atoms mostly along a, with 44% of its kinetic energy on S (24% on S1 and 20% on S2), 42% on Rb and 13% on P. Under 40 cm⁻¹ the fit can be off by tens of cm⁻¹, and can hide a weak instability.", "At 300 K its phonons are strongly damped. Heat then also shifts their frequencies, which is left out, and can change the value by a third or more.", "A separate calculation of its harmonic spectrum, by frozen waves, found no imaginary mode at its own wavevectors."]}, "run_times": {"this_property": ["Drawing of randomly displaced supercells: 2 s on 4 vCPUs (AMD EPYC).", "r²SCAN+rVV10 single point, 132 runs: from 6 s (40 atoms, 2×2×2 k-mesh) to 19 s (50 atoms, 12 k-points) on 16 vCPUs (AMD EPYC), summing to 24 min.", "r²SCAN DFPT permittivity and Born charges with their ground state (10 atoms, 72 k-points, further k-points of its own for the field's response): 19 s on 16 vCPUs (AMD EPYC).", "phono3py and FourPhonon, phonon Boltzmann transport with three-phonon scattering and randomly sampled four-phonon processes, after a fit of force constants to given forces (10 atoms, 882 three-phonon q-points): 3.1 min on 16 vCPUs (AMD EPYC).", "Together these used 7.2 vCPU-hours."]}}